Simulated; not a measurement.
{"formula": "Ca3Mg2Cu2As4", "space_group": "P-3m1", "property": "surface energy and band edges", "of": {"face": "(1 0 -1 1)", "termination": "As, with Ca at 0.72 Å beneath it as cut"}, "method": {"name": "r²SCAN on a slab, with HSE06 for the band edges that are marked so", "program": "dft", "known_error": "In our tests on ten faces, ionisation energies were on average 0.4 eV off in HSE06 and 0.8 in r²SCAN, and up to 1.1 and 1.7 too low (MgO), and seven faces' affinities 0.3 and 0.4 eV off on average, and up to 0.9 and 1.2; the surface energy is untested."}, "notes": ["The band edges are the crystal's own, and leave out the face's states in the gap.", "The cut breaks 9.1 Ca–As (3.04 to 3.13 Å), 6.1 Cu–As (2.45 Å) and 3.0 Mg–As (2.59 Å) bonds per nm², besides 6.1 Ca–Cu (3.13 to 3.14 Å) contacts, for the two new faces together.", "The slab is bare and stoichiometric. A learned potential (PET-OMat) chose its cut and starting positions, from which r²SCAN relaxed it, with its middle held. A reconstruction may have been missed."], "caution": "Some of these results are doubtful; see the notes after them.", "structure": {"cell": {"a": 4.235, "c": 15.069}, "sites": [["Ca", "1a", 0, 0, 0], ["Ca", "2c", 0, 0, 0.2604], ["Mg", "2d", "1/3", "2/3", 0.4369], ["Cu", "2d", "1/3", "2/3", 0.8689], ["As", "2d", "1/3", "2/3", 0.1302], ["As", "2d", "1/3", "2/3", 0.6195]], "relaxed_in": "r²SCAN", "starting_structure": "a calculated one, made by putting other elements into a structure from the Materials Project or the Crystallography Open Database and relaxing it with the learned potential PET-OMat", "slab": {"atoms": 55, "thickness_A": 17.8, "surface_cell": {"a": 4.23, "b": 15.65, "gamma": 82.2}}}, "values": {"surface_energy_J_per_m2": 1.02, "ionisation_energy_eV": 3.61, "electron_affinity_eV": 3.05, "ionisation_energy_hse06_eV": 3.85, "electron_affinity_hse06_eV": 2.93, "gap_at_face_eV": 0.31, "filled_surface_states_above_valence_top_eV": 0.14, "empty_surface_states_below_conduction_bottom_eV": 0.11, "tensile_surface_stress_averaged_over_directions_N_per_m": 0.1, "outer_atoms_move_out_from_slab_middle_A": {"As": -0.24}}, "ground_state": {"method": "r²SCAN", "program": "dft", "energy_above_hull_meV_per_atom": 10, "magnetic_order": "none"}, "notes_on_the_results": {"notes": ["Relaxing forms new Cu–As bonds of 2.37 Å in place of severed ones.", "It moves Cu atoms by up to 1.3 Å, so the values are of a face that has rearranged, and may no longer end as it was cut.", "The remaining notes are on the crystal's structure and ground state.", "At its size, the gap in r²SCAN is typically 20 to 40% too narrow, by our tests, and can be under half the real one."]}, "run_times": {"this_property": ["The learned potential PET-OMat, first guess at the structure, which DFT may not use (11 atoms): 13 s on 4 vCPUs (AMD EPYC).", "The learned potential PET-OMat, screening and relaxations of candidate slabs, 3 runs (at most 128 atoms): from 72 s (1 face) to 4.4 min (13 faces) on 16 vCPUs, summing to 6.8 min.", "r²SCAN relaxation in a fixed cell (11 atoms, 36 k-points, cell with vacuum, 3 steps): 10 s on 4 vCPUs (AMD EPYC).", "r²SCAN relaxation in a fixed cell, 5 runs (cell with vacuum): from 10 s (22 atoms, 36 k-points, 2 steps) to 3.7 min (132 atoms, 6 k-points, 5 steps) on 16 vCPUs (AMD EPYC), summing to 7.7 min.", "r²SCAN single point, 6 runs: from 5 s (11 atoms, 16 k-points, cell with vacuum) to 23 s (11 atoms, 154 k-points) on 4 vCPUs (AMD EPYC), summing to 83 s.", "r²SCAN single point, 10 runs: from 10 s (22 atoms, 88 k-points) to 3.7 min (66 atoms, 52 k-points, cell with vacuum) on 16 vCPUs, summing to 13 min.", "r²SCAN single point with band energies, 3 runs (cell with vacuum): from 17 s (22 atoms, 49 k-points, bands at 16 k-points) to 7.7 min (132 atoms, 8 k-points, bands at 14 k-points) on 16 vCPUs (AMD EPYC), summing to 9.4 min.", "r²SCAN single point with band energies (11 atoms, 98 k-points, bands at 1 k-point): 8 s on 4 vCPUs (AMD EPYC).", "HSE06 single point with band energies (11 atoms, 98 k-points, bands at 1 k-point): 23 s on 16 vCPUs (AMD EPYC).", "HSE06 single point, 3 runs (cell with vacuum): from 19 s (11 atoms, 16 k-points) to 3.3 min (33 atoms, 8 k-points) on 16 vCPUs, summing to 5.5 min.", "Together these used 11 vCPU-hours.", "These runs were for 4 cuts of its faces together."]}}